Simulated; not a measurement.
{"formula": "NiBO3", "space_group": "R-3c", "property": "Bader charges", "method": {"name": "r²SCAN+U (U = 2.4 eV on Ni), with Bader's analysis of the density", "program": "our DFT code", "known_error": "In our tests on over 100 crystals, our DFT code's and VASP's mean charges of an element differed by 0.01 e in the median, and by about 0.3 e at most, in perchlorates, where our DFT code's match a calculation with all the electrons."}, "notes": ["A Bader charge is not an oxidation state: in a salt it's usually smaller, and in an alloy it also counts how the atoms share the space.", "Our own script averages the atoms' charges, and gives any maximum of the density on a bond between two like atoms of a non-metal or metalloid to those atoms.", "Electrons between the atoms, as in an electride, count as an atom's unless the density has a maximum there.", "The remaining notes are on the crystal's structure and ground state.", "r²SCAN+U can choose the wrong magnetic order, or give one to a crystal that really has none."], "caution": "The crystal's structure or ground state is in some doubt; see the notes after the results.", "values": {"mean_charges_e": {"Ni": 1.52, "B": 2.42, "O": -1.31}, "mean_basin_volumes_Å3": {"Ni": 7.6, "B": 1.4, "O": 11.0}}, "structure": {"cell": {"a": 4.531, "c": 14.175}, "sites": [["Ni", "6b", 0, 0, 0], ["B", "6a", 0, 0, 0.25], ["O", "18e", 0.3028, 0, 0.25]], "relaxed_in": "r²SCAN+U (U = 2.4 eV on Ni)", "starting_structure": "a calculated one from the Open Quantum Materials Database"}, "ground_state": {"method": "r²SCAN+U", "program": "our DFT code", "energy_above_hull_meV_per_atom": 80, "magnetic_order": "ferromagnetic"}, "notes_on_the_results": {"notes": ["The remaining notes are on the crystal's structure and ground state.", "The crystal comes out as a metal with its U, which suits insulators: a U favours moments, and an order of charges or orbitals that would open a gap can be missed."]}, "run_times": {"this_property": ["Our DFT code, r²SCAN+U single point with Bader charges (10 atoms, 1,600 k-points, spin-polarised): 30 s on 16 vCPUs (AMD EPYC)."]}}